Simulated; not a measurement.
{"formula": "Sc2Hf2Rh3", "space_group": "R-3m", "property": "Bader charges", "method": {"name": "r²SCAN, with Bader's analysis of the density", "program": "our DFT code", "known_error": "In our tests on over 100 crystals, our DFT code's and VASP's mean charges of an element differed by 0.01 e in the median, and by about 0.3 e at most, in perchlorates, where our DFT code's match a calculation with all the electrons."}, "notes": ["Sites are numbered by element in the order of the structure's list, and are given only where an element's atoms differ by 0.05 e or more.", "A Bader charge is not an oxidation state: in a salt it's usually smaller, and in an alloy it also counts how the atoms share the space.", "Our own script averages the atoms' charges, and gives any maximum of the density on a bond between two like atoms of a non-metal or metalloid to those atoms.", "Electrons between the atoms, as in an electride, count as an atom's unless the density has a maximum there.", "The values leave out spin–orbit coupling."], "structure": {"cell": {"a": 4.516, "c": 22.528}, "sites": [["Sc", "6c", 0, 0, 0.1282], ["Hf", "6c", 0, 0, 0.3785], ["Rh", "3a", 0, 0, 0], ["Rh", "6c", 0, 0, 0.255]], "relaxed_in": "r²SCAN", "starting_structure": "a calculated one from the Alexandria database"}, "values": {"mean_charges_e": {"Sc": 1.5, "Hf": 1.58, "Rh": -2.06}, "charges_of_unlike_sites_e": {"Rh1": -1.54, "Rh2": -2.32}, "mean_basin_volumes_Å3": {"Sc": 12.3, "Hf": 14.2, "Rh": 26.5}}, "ground_state": {"method": "r²SCAN", "program": "our DFT code", "energy_above_hull_meV_per_atom": 25, "magnetic_order": "none"}, "run_times": {"this_property": ["Our DFT code, r²SCAN single point with Bader charges (7 atoms, 864 k-points): 24 s on 4 vCPUs (AMD EPYC)."]}}